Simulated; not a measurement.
{"formula": "CoSn3", "space_group": "Cmce", "property": "surface energy and work function", "of": {"face": "(1 0 0)", "termination": "2 Sn, with Co at 1.49 Å beneath it as cut"}, "method": {"name": "r²SCAN on a slab", "program": "dft", "known_error": "In our r²SCAN tests on four faces of Fe and Ni, work functions were 0.25 to 1.0 eV too low, and Fe's mean surface energy matched measurement; other magnets' are untested."}, "notes": ["The slab was started in the crystal's magnetic order, and no other was tried at the face.", "The surface stress is rough: in our test on one face of a metal, it went from 0.8 to 1.9 N/m with the mesh and the thickness.", "The moments are sizes, for each element's outermost atoms, however deep those lie. Each is within a sphere whose radius is about 0.4 of its atom's shortest bond, so a change in that bond at the face changes the value by that alone.", "The cut breaks 10.2 Sn–Sn (2.97 Å) bonds per nm², for the two new faces together.", "The slab is bare and stoichiometric. A learned potential (PET-OMat) chose its cut and starting positions, from which r²SCAN relaxed it. A reconstruction may have been missed, and no other thickness was tried.", "The values leave out spin–orbit coupling.", "The remaining notes are on the crystal's structure and ground state.", "r²SCAN puts the magnetic metals Cr, Fe and Co too low in energy beside many of their compounds, so one that has been made can seem unstable, most of all where that element is among its competing phases. r²SCAN puts grey tin, the reference for Sn, about 0.1 eV per atom too far below white tin, the metal (against the real difference in Mehl et al., arXiv:2010.07168). So a metal's formation energy can be about 0.1 eV too high for each Sn atom, as our fit to measured intermetallics also finds, with a wide scatter. That changes its energy above the hull only where elemental Sn is a competing phase.", "r²SCAN can give a metal moments that are too large, or that the real one lacks, and can choose the wrong order."], "values": {"surface_energy_J_per_m2": 0.48, "work_function_eV": 4.3, "tensile_surface_stress_averaged_over_directions_N_per_m": 0.2, "outer_atoms_move_out_from_slab_middle_A": {"Sn": 0.17}, "moment_within_spheres_of_topmost_atoms_μB": {"Co": 1.45}, "their_moment_within_spheres_in_the_crystal_μB": {"Co": 1.02}}, "structure": {"cell": {"a": 17.213, "b": 6.259, "c": 6.277}, "sites": [["Co", "8d", 0.0789, 0, 0], ["Sn", "8f", 0, 0.162, 0.3386], ["Sn", "16g", 0.1652, 0.2036, 0.7046]], "relaxed_in": "r²SCAN", "starting_structure": "a calculated one from the Materials Project", "slab": {"atoms": 32, "thickness_A": 17.2, "surface_cell": {"a": 6.26, "b": 6.28, "gamma": 90.0}}}, "ground_state": {"method": "r²SCAN", "program": "dft", "energy_above_hull_meV_per_atom": 92, "magnetic_order": "antiferromagnetic"}, "run_times": {"this_property": ["The learned potential PET-OMat, first guess at the structure, which DFT may not use (32 atoms): 7 s on 4 vCPUs (Intel Xeon).", "The learned potential PET-OMat, screening and relaxations of candidate slabs, 3 runs (at most 96 atoms): from 75 s (1 face) to 5.9 min (11 faces) on 16 vCPUs (AMD EPYC), summing to 8.8 min.", "r²SCAN relaxation in a fixed cell, 3 runs (spin-polarised, cell with vacuum): from 2.5 min (32 atoms, 36 k-points, 5 steps) to 13 min (64 atoms, 12 k-points, 8 steps) on 16 vCPUs (AMD EPYC), summing to 22 min.", "r²SCAN single point, 5 runs (spin-polarised): from 1.8 min (32 atoms, 324 k-points) to 13 min (64 atoms, 27 k-points, cell with vacuum) on 16 vCPUs, summing to 33 min.", "r²SCAN relaxation in a fixed cell, with its SCF unconverged, 2 runs (64 atoms, 18 k-points, spin-polarised, cell with vacuum): 2.1 to 4.9 h each on 16 vCPUs (AMD EPYC).", "r²SCAN relaxation in a fixed cell, out of memory (64 atoms, 18 k-points, spin-polarised, cell with vacuum): 4 s on 32 vCPUs (AMD EPYC).", "Together these used 129 vCPU-hours.", "These runs were for 4 cuts of its faces together."]}}